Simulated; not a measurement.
{"formula": "Sm(NH2SO3)3·2H2O", "space_group": "P-1", "property": "surface energy and band edges", "of": {"face": "(0 1 0)", "termination": "3 H, with NH2O at 0.55 Å beneath it as cut"}, "method": {"name": "r²SCAN+rVV10 on a slab, with HSE06 for the band edges that are marked so", "program": "our DFT code", "known_error": "In our tests on ten faces, ionisation energies were on average 0.4 eV off in HSE06 and 0.8 in r²SCAN, and up to 1.1 and 1.7 too low (MgO), and seven faces' affinities 0.3 and 0.4 eV off on average, and up to 0.9 and 1.2; the surface energy is untested."}, "notes": ["The band edges are the crystal's own, and leave out the face's states in the gap.", "Layers, chains or molecules can stay where the learned potential left them, with forces under the limit, so the outer atoms' moves are unsure.", "The band edges leave out the 4f levels of Sm, which may really lie in the gap and set the ionisation energy or the affinity.", "The slab is bare and stoichiometric. A learned potential (PET-OMat) chose its cut and starting positions, from which r²SCAN+rVV10 relaxed it, with its middle held. A reconstruction may have been missed.", "The remaining notes are on the crystal's structure and ground state.", "Sm is calculated as trivalent, with its 4f electrons held in the core, so their moment and levels are left out. Its PAW file is pslibrary's, regenerated with an added f projector that was set by agreement with VASP.", "Sm's empty 4f level may really lie below the conduction band, and narrow the gap.", "The gap in r²SCAN+rVV10 is usually too narrow, unless a real 4f level lies inside it."], "caution": "Some of these results are doubtful; see the notes after them.", "structure": {"cell": {"a": 7.733, "b": 8.908, "c": 9.094, "alpha": 117.66, "beta": 94.5, "gamma": 92.37}, "sites": [["Sm", "2i", 0.2227, 0.3773, 0.215], ["N", "2i", 0.2173, 0.9122, 0.254], ["N", "2i", 0.2326, 0.3302, 0.6946], ["N", "2i", 0.3209, 0.8665, 0.738], ["H", "2i", 0.1209, 0.9732, 0.3247], ["H", "2i", 0.1311, 0.2427, 0.6232], ["H", "2i", 0.1923, 0.4498, 0.7501], ["H", "2i", 0.2791, 0.0231, 0.1391], ["H", "2i", 0.3013, 0.0236, 0.9652], ["H", "2i", 0.3267, 0.3257, 0.8794], ["H", "2i", 0.3184, 0.9007, 0.3267], ["H", "2i", 0.3874, 0.7858, 0.7674], ["H", "2i", 0.3956, 0.9036, 0.6709], ["H", "2i", 0.5068, 0.3469, 0.9895], ["S", "2i", 0.1369, 0.7651, 0.6206], ["S", "2i", 0.1393, 0.7234, 0.1044], ["S", "2i", 0.3944, 0.3226, 0.5843], ["O", "2i", 0.0297, 0.2457, 0.9546], ["O", "2i", 0.0345, 0.7374, 0.7359], ["O", "2i", 0.0663, 0.88, 0.5638], ["O", "2i", 0.1202, 0.6058, 0.1754], ["O", "2i", 0.1737, 0.602, 0.4845], ["O", "2i", 0.2643, 0.6724, 0.9823], ["O", "2i", 0.3079, 0.0951, 0.0866], ["O", "2i", 0.323, 0.2884, 0.4169], ["O", "2i", 0.3806, 0.3439, 0.989], ["O", "2i", 0.4942, 0.1859, 0.5775], ["O", "2i", 0.4871, 0.4926, 0.6797]], "relaxed_in": "r²SCAN+rVV10", "starting_structure": "a calculated one from the Materials Project", "slab": {"atoms": 168, "thickness_A": 23.6, "surface_cell": {"a": 7.73, "b": 9.09, "gamma": 85.5}}}, "values": {"surface_energy_J_per_m2": 0.26, "cleavage_energy_meV_per_A2": 32.2, "ionisation_energy_eV": 7.26, "electron_affinity_eV": 1.02, "ionisation_energy_hse06_eV": 8.09, "electron_affinity_hse06_eV": 0.56, "gap_at_face_eV": 5.94, "filled_surface_states_above_valence_top_eV": 0.19, "empty_surface_states_below_conduction_bottom_eV": 0.12, "tensile_surface_stress_averaged_over_directions_N_per_m": 0.1, "outer_atoms_move_out_from_slab_middle_A": {"H": {"least": -0.3, "greatest": -0.01}}}, "ground_state": {"method": "r²SCAN+rVV10", "program": "our DFT code", "energy_above_hull_meV_per_atom": 70, "magnetic_order_without_4f_moments": "none"}, "notes_on_the_results": {"notes": ["Relaxing moves H atoms by up to 1.2 Å, so the values are of a face that has rearranged, and may no longer end as it was cut.", "The lowest of the face's empty states lies only 1.13 eV under the vacuum level, and so may reach well outside the face.", "The gap is wider than any in our tests, so the band edges may be off by more than in those.", "The cut breaks only hydrogen bonds, 5.7 H···N (1.82 to 1.91 Å) and 2.9 H···O (2.00 Å) per nm², for the two new faces together."]}, "run_times": {"this_property": ["The learned potential PET-OMat, first guess at the structure, which DFT may not use (56 atoms): 23 s on 4 vCPUs (AMD EPYC).", "The learned potential PET-OMat, screening and relaxations of candidate slabs, 4 runs: from 4.8 min (at most 128 atoms, 1 face) to 15 min (at most 128 atoms, 9 faces) on 16 vCPUs, summing to 35 min.", "Our DFT code, r²SCAN+rVV10 relaxation in a fixed cell, 5 runs (cell with vacuum): from 45 s (112 atoms, 4 k-points, 9 steps) to 2.1 min (168 atoms, 6 k-points, 9 steps) on 16 vCPUs, summing to 6.2 min.", "Our DFT code, r²SCAN+rVV10 single point, 10 runs: from 9 s (56 atoms, 36 k-points) to 60 s (168 atoms, 9 k-points, cell with vacuum) on 16 vCPUs, summing to 4.9 min.", "Our DFT code, r²SCAN+rVV10 single point with band energies, 4 runs: from 5 s (56 atoms, 12 k-points, bands at 1 k-point) to 1.8 min (168 atoms, 9 k-points, bands at 17 k-points, cell with vacuum) on 16 vCPUs, summing to 3.1 min.", "Our DFT code, HSE06 single point with band energies (56 atoms, 12 k-points, bands at 2 k-points): 6.1 min on 16 vCPUs (AMD EPYC).", "Our DFT code, HSE06 single point, 2 runs (112 atoms, 4 k-points, cell with vacuum): 27 to 33 min each on 32 vCPUs.", "Together these used 47 vCPU-hours.", "These runs were for 3 cuts of its faces together."]}}